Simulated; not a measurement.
{"formula": "ZrSb", "space_group": "P2_13", "property": "phonon-limited electrical resistivity", "method": {"name": "Harmonic phonons and their coupling to the electrons by linear response in r²SCAN, without spin–orbit coupling, and then the Boltzmann equation, whose result our own script scales to the converged plasma energy", "program": "dft", "known_error": "In our tests it gave 0.35 to 1.6 times the measured resistivities of 37 compounds, and typically 0.85 times."}, "notes": ["The mesh of phonons stands for a supercell 11 Å wide. The electrons' smearing of 0.4 eV, with which the phonons were calculated, can hide a weak charge-density wave. For the sums over the Fermi surface, the phonons and their coupling were interpolated onto a much denser mesh.", "The wire is a square one along an edge of the cubic cell, whose walls scatter every electron diffusely. Wires in other directions may differ: in our two tests on cubic metals, they gave up to 7% more in NiAl, and about twice as much in ReO₃.", "In our tests on 20 superconductors, λ in r²SCAN was typically 1.5 times the value inferred from experiment.", "The remaining notes are on the crystal's structure and ground state.", "A real form can lie above another if it is made at high pressure or temperature. DFT can also misrank two forms, as r²SCAN puts rutile above anatase, and hcp Co above bcc."], "caution": "Some of these results are doubtful; see the notes after them.", "values": {"resistivity_300K_microohm_cm": 23, "resistivity_rise_300K_percent_per_K": 0.36, "resistivity_77K_microohm_cm": 3.6, "resistivity_of_8nm_wire_along_best_of_three_axes_300K_microohm_cm": 44, "current_weighted_mean_free_path_300K_nm": 8.6, "drude_lifetime_300K_fs": 14, "electronic_thermal_conductivity_by_wiedemann_franz_300K_W_per_m_K": 32, "plasma_energy_eV": 3.8, "root_mean_square_fermi_speed_1e6_m_per_s": 0.54, "states_of_both_spins_at_fermi_level_per_eV_per_atom": 0.44, "electron_phonon_coupling_lambda": 0.29, "transport_electron_phonon_coupling": 0.3, "phonon_energy_below_which_half_of_the_transport_coupling_lies_meV": 18, "phonon_energy_below_which_half_of_the_resistivity_at_77K_lies_meV": 15}, "structure": {"cell": {"a": 5.674}, "sites": [["Zr", "4a", 0.1064, 0.1064, 0.1064], ["Sb", "4a", 0.4073, 0.4073, 0.4073]], "relaxed_in": "r²SCAN", "starting_structure": "a calculated one from the Materials Project"}, "ground_state": {"method": "r²SCAN", "program": "dft", "energy_above_hull_meV_per_atom": 9, "magnetic_order": "none"}, "notes_on_the_results": {"notes": ["In μΩ cm, the resistivity is 1207 times the transport coupling, λ_tr, over the square of the plasma energy in eV, times 0.96 for how fully 300 K excites the phonons, and times 0.96 for the rest: the current favours the states that scatter least, and the bands change within kT of the Fermi level. The rise with temperature and the value at 77 K are by Ziman's formula, which at 77 K lay 10 to 80% above the full Boltzmann equation in our tests.", "The mean free path isn't scaled to the converged plasma energy, and its convergence with the mesh for the Fermi surface wasn't checked. With an eighth of the points on the mesh for the Fermi surface, the resistivity comes out 1% lower, and the wire's differs by 1%. The full mesh's density of states is within 3% of the converged one. The phonons' own mesh wasn't refined.", "The remaining notes are on the crystal's structure and ground state.", "The crystal lies 9 meV per atom above another structure of this formula, one from the Materials Project in space group Cmcm."]}, "run_times": {"this_property": ["r²SCAN single point, 2 runs (8 atoms): 7 s (432 k-points) and 8 s (54 k-points) on 4 vCPUs.", "r²SCAN relaxation (8 atoms, 250 k-points, 2 steps): 14 s on 4 vCPUs (Intel Xeon 6975P-C).", "r²SCAN DFPT electron–phonon coupling with its ground state, Boltzmann resistivity and Eliashberg equations (8 atoms, 6×6×6 k-mesh, 2×2×2 q-mesh, 16×16×16 fine k- and q-mesh): 13 min on 60 vCPUs (Intel Xeon).", "Together these used 13 vCPU-hours."]}}